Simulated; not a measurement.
{"formula": "RaAu2F8", "space_group": "I-4", "property": "relaxed structure and formation energy", "method": {"name": "r²SCAN", "program": "our DFT code", "known_error": "On oxides and halides in our tests, it missed measured formation enthalpies by 0.07 eV per atom and volumes by 1% on average."}, "notes": ["A learned potential took the relaxation's first steps, and DFT finished it. No distortion of lower symmetry was looked for, except any that an order of spins or orbitals brings, so the crystal may be unstable against one.", "The values with spin–orbit coupling rest on a further run, with no atom moved. All the others leave it out. In our tests on six compounds, our DFT code and VASP differed by 0.01 eV per atom on average in the coupling's effect on the formation energy.", "The hull is built from a list of measured and predicted phases of these elements, in the same method. Most of those were relaxed by a learned potential and then loosely by DFT, which in a few left the potential's cell as it was.", "In our tests the cohesive energies of 22 transition metals missed by 0.4 eV per atom on average, and a compound carries its elements' errors in proportion.", "A label such as Ra1 counts that element's sites, in the structure's order.", "The formation energy is relative to bcc Ra, fcc Au and F₂ molecules.", "Rough estimates, from structures that learned potentials relaxed, put some other structures of this formula higher, and DFT didn't calculate them.", "Nearly all the compounds of Ra from which the hull is built are copies of like elements' compounds, so a missing competing phase is likelier than usual.", "Radium has no stable isotope, so this crystal is radioactive.", "In our tests on compounds of Rh, Ir, Pd, Pt or Au with oxygen or a halogen, the gap in r²SCAN was typically 30 to 50% narrower than HSE06's, which may itself be too wide.", "With spin–orbit coupling a gap in r²SCAN is usually too narrow, so it needn't be nearer the real one than the gap without."], "values": {"formation_energy_eV_per_atom": -2.089, "energy_above_hull_meV_per_atom": 0, "cohesive_energy_eV_per_atom": 3.48, "band_gap_eV": 3.14, "gap_is_direct": true, "least_direct_gap_eV": 3.14, "density_g_per_cm3": 6.84, "volume_Å3_per_atom": 17.05, "magnetic_order": "none", "formation_energy_with_spin_orbit_eV_per_atom": -2.109, "band_gap_with_spin_orbit_eV": 2.92, "least_direct_gap_with_spin_orbit_eV": 2.92, "dimensions_of_bonding": 3, "is_polar": false, "nearest_neighbours_Å": {"Au–F": 1.92, "Ra–F": 2.67}, "neighbours": {"Ra1": "12 F (4 at 2.87, 4 at 2.94 and 4 at 3.05 Å) [RaF₁₂ cuboctahedron]", "Ra2": "12 F (4 at 2.67, 4 at 2.87 and 4 at 3.33 Å)", "Au": "4 F (1 at 1.92, 1 at 1.93 and 2 at 1.94 Å) [AuF₄ square]", "F1 and F3": "1 Au at 1.92 to 1.93 Å and 1 Ra at 2.67 to 2.87 Å", "F2": "1 Au at 1.94 Å and 2 Ra at 2.87 and 3.05 Å", "F4": "1 Au at 1.94 Å and 2 Ra at 2.94 and 3.33 Å"}, "shortest_distances_of_other_pairs_Å": {"Ra–Au": 3.93}, "lowest_mixture_of_other_formulas": [{"formula": "Au3F8", "space_group": "P2_1/c", "share_of_atoms": 0.5, "formation_energy_eV_per_atom": -1.132, "structure_is_from": "the Materials Project"}, {"formula": "RaAuF6", "space_group": "P-1", "share_of_atoms": 0.364, "formation_energy_eV_per_atom": -2.294, "structure_is_by_analogy": true}, {"formula": "RaF2", "space_group": "Fm-3m", "share_of_atoms": 0.136, "formation_energy_eV_per_atom": -4.072}], "energy_above_that_mixture_meV_per_atom": -134}, "structure": {"cell": {"a": 9.929, "c": 7.609}, "sites": [["Ra", "2a", 0, 0, 0], ["Ra", "2c", 0, 0.5, 0.25], ["Au", "8g", 0.1624, 0.219, 0.6252], ["F", "8g", 0.0175, 0.8189, 0.7071], ["F", "8g", 0.0462, 0.7848, 0.2792], ["F", "8g", 0.108, 0.6101, 0.9629], ["F", "8g", 0.1558, 0.25, 0.0418]], "relaxed_in": "r²SCAN", "before_relaxation": {"source": "a guess, made by putting other elements into another crystal's structure, with its cell estimated from like compounds, by learned potentials and a fit to DFT's volumes", "space_group": "I-4", "cell": {"a": 9.858, "c": 7.612}, "sites": [["Ra", "2a", 0, 0, 0], ["Ra", "2c", 0, 0.5, 0.25], ["Au", "8g", 0.1651, 0.2162, 0.622], ["F", "8g", 0.0185, 0.8141, 0.7058], ["F", "8g", 0.0412, 0.7889, 0.2748], ["F", "8g", 0.1076, 0.6243, 0.9761], ["F", "8g", 0.1485, 0.263, 0.0402]]}}, "notes_on_the_results": {"notes": ["Through its 12 F, each Ra shares edges with 4 Ra and 4 Au, and corners with 4 Au. Through its 4 F, Au shares edges with 2 Ra, and corners with 2 Ra.", "The relaxed crystal is itself among the listed phases, one built by analogy with a form of BaAu₂F₈.", "No moments survive from a start with parallel spins.", "The band gap is direct, at the zone-boundary point k = (0.5, 0.5, 0). Here k is in the reciprocal axes of the conventional cell."]}, "run_times": {"relaxation_and_ground_state": ["The learned potential PET-MAD, first guess at the structure, which DFT may not use (22 atoms): 22 s on 4 vCPUs (Intel Xeon).", "Our DFT code, r²SCAN single point, 3 runs (22 atoms): from 32 s (3×3×3 k-mesh) to 99 s (3×3×3 k-mesh, spin-polarised) on 4 vCPUs (Intel Xeon), summing to 3.4 min.", "Our DFT code, r²SCAN relaxation (22 atoms, 3×3×3 k-mesh, 8 steps): 67 s on 16 vCPUs (Intel Xeon).", "Our DFT code, r²SCAN single point with band energies, 2 runs (22 atoms, 3×3×3 k-mesh): 20 s (bands at 27 k-points) and 35 s (bands at 45 k-points) on 16 vCPUs (Intel Xeon).", "Our DFT code, r²SCAN single point with band energies (22 atoms, 3×3×3 k-mesh, bands at 15 k-points): 71 s on 4 vCPUs (Intel Xeon).", "Our DFT code, r²SCAN+SOC single point with band energies, 2 runs (22 atoms, 3×3×3 k-mesh): 2.9 min (bands at 9 k-points) and 11 min (with a search for the band edges over many further k-points) on 16 vCPUs (Intel Xeon).", "Together these used 4.5 vCPU-hours."]}}